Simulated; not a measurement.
{"formula": "WIr3", "space_group": "P6_3/mmc", "property": "plasma frequency and Fermi velocity", "method": {"name": "r²SCAN", "program": "The DFT code and BoltzTraP2 26.3.1", "known_error": "In our tests on 28 metals, its plasma frequencies missed the measured ones by 13% in the median and were mostly too high, most of all in the magnets Fe and FeSn, at 1.7 and 2.6 times the measured."}, "notes": ["BoltzTraP2 interpolated the bands from 363 irreducible k-points. The sums over the Fermi surface are at 300 K, without spin–orbit coupling. The plasma frequency is Drude's, unscreened. All electrons are taken to have one mean free path λ, which isn't calculated. Correlations that make electrons heavier are left out."], "values": {"plasma_frequency_eV": 4.76, "rms_fermi_velocity_1e5_m_per_s": 4.95, "resistivity_times_mean_free_path_1e-16_ohm_m2": 11.5, "lowest_plasma_frequency_eV": 4.63, "highest_plasma_frequency_eV": 4.83, "resistivity_times_mean_free_path_along_best_axis_1e-16_ohm_m2": 11.3, "resistivity_times_mean_free_path_along_worst_axis_1e-16_ohm_m2": 11.8}, "structure": {"cell": {"a": 5.507, "c": 4.399}, "sites": [["W", "2c", "1/3", "2/3", 0.25], ["Ir", "6h", 0.8336, 0.6672, 0.25]], "relaxed_in": "r²SCAN", "starting_structure": "a measured one from the Crystallography Open Database"}, "ground_state": {"method": "r²SCAN", "program": "dft", "energy_above_hull_meV_per_atom": 0, "magnetic_order": "none"}, "notes_on_the_results": {"notes": ["The plasma frequency is 4.83 eV in the ab plane and 4.63 along c, with a root mean square of 4.76.", "The resistivity times λ is 11.3 × 10⁻¹⁶ Ω m² in the ab plane and 11.8 along c, with a harmonic mean of 11.5."]}, "run_times": {"this_property": ["r²SCAN single point with band energies, 2 runs (8 atoms, 441 k-points): 14 s (bands at 72 k-points) and 14 s (bands at 152 k-points) on 4 vCPUs.", "r²SCAN single point with band energies, 3 runs (8 atoms, 441 k-points): from 11 s (bands at 363 k-points) to 12 s (bands at 320 k-points) on 16 vCPUs, summing to 34 s.", "BoltzTraP2, band interpolation and Boltzmann transport, 3 runs (8 atoms): from 6 s (8 bands, 152 irreducible k-points) to 8 s (7 bands, 363 irreducible k-points) on 4 vCPUs (AMD EPYC), summing to 21 s.", "Together these used 12 vCPU-minutes."]}}